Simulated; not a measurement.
{"formula": "BeAs2", "space_group": "C2/c", "property": "self-trapping of a carrier as a small polaron", "of": {"carrier": "hole"}, "method": {"name": "r²SCAN supercell at one k-point, searched from several distortions in PBEsol, with the carrier's self-interaction avoided by taking its energy from an orbital of the distorted, neutral cell and its forces from a run with a twentieth of it", "program": "VASP 6.6.1, with our DFT code for the permittivities", "known_error": "In 34 cases in oxides and halides, of which only three were free holes, it agreed with measurement on whether a carrier traps itself."}, "notes": ["Only a few of the crystal's bonds and sites were distorted, so a trap elsewhere isn't ruled out."], "values": {"trapping_energy_eV": 0.0}, "structure": {"cell": {"a": 10.694, "b": 10.692, "c": 8.369, "beta": 108.61}, "sites": [["Be", "8f", 0.0826, 0.1862, 0.0755], ["Be", "8f", 0.17, 0.4389, 0.4242], ["As", "4e", 0, 0.0746, 0.25], ["As", "4e", 0, 0.5503, 0.25], ["As", "8f", 0.0798, 0.3125, 0.5705], ["As", "8f", 0.1691, 0.0627, 0.9273], ["As", "8f", 0.2381, 0.3122, 0.2504]], "relaxed_in": "r²SCAN", "starting_structure": "a guess, made by putting other elements into another crystal's structure, and relaxing or resizing it with learned potentials"}, "ground_state": {"method": "r²SCAN", "program": "our DFT code", "energy_above_hull_meV_per_atom": 0, "magnetic_order": "none"}, "notes_on_the_results": {"notes": ["The supercell has 48 atoms, and its images lie 9.9 Å apart. In that cell, at one mean-value k-point, away from Γ, VASP relaxed five starting distortions with PBEsol, in which none bound the hole, and then the likeliest of them with r²SCAN. In r²SCAN, at that k-point, the undistorted cell's highest filled orbital is 81% on As and 19% on Be, counting only what lies within spheres about the atoms.", "No self-trapped hole was found. From the likeliest starting structure it spread too far to count as localised in both functionals, even when the forces that it exerts on the atoms were artificially increased. So the trapping energy is given as 0. A large polaron, wider than the cell, isn't ruled out.", "A starting distortion around a single atom was calculated for As and Be. A lower state may have been missed, since the starting structures covered two of the five sites of As and one of the two sites of Be.", "The remaining notes are on the crystal's structure and ground state.", "At its size, the gap in r²SCAN is typically 20 to 40% too narrow, by our tests, and can be under half the real one."]}, "run_times": {"this_property": ["Our DFT code, r²SCAN single point (24 atoms, 18 k-points): 17 s on 4 vCPUs (AMD EPYC).", "Our DFT code, r²SCAN DFPT Γ-point phonons, permittivity and Born charges with their ground state (24 atoms, 100 k-points, further k-points of its own for the field's response): 5.8 min on 16 vCPUs (AMD EPYC)."]}}